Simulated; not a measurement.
{"formula": "SrNi3Cu9", "space_group": "C2/m", "property": "Bader charges", "method": {"name": "r²SCAN, with Bader's analysis of the density", "program": "our DFT code", "known_error": "In our tests on over 100 crystals, our DFT code's and VASP's mean charges of an element differed by 0.01 e in the median, and by about 0.3 e at most, in perchlorates, where our DFT code's match a calculation with all the electrons."}, "notes": ["Sites are numbered by element in the order of the structure's list, and are given only where an element's atoms differ by 0.05 e or more.", "A Bader charge is not an oxidation state: in a salt it's usually smaller, and in an alloy it also counts how the atoms share the space.", "Our own script averages the atoms' charges, and gives any maximum of the density on a bond between two like atoms of a non-metal or metalloid to those atoms.", "Electrons between the atoms, as in an electride, count as an atom's unless the density has a maximum there."], "values": {"mean_charges_e": {"Sr": 1.34, "Ni": -0.24, "Cu": -0.07}, "charges_of_unlike_sites_e": {"Cu1": -0.15, "Cu2": -0.14, "Cu3": 0.02}, "mean_basin_volumes_Å3": {"Sr": 16.1, "Ni": 12.5, "Cu": 12.9}}, "structure": {"cell": {"a": 4.759, "b": 12.002, "c": 6.354, "beta": 111.13}, "sites": [["Sr", "2a", 0, 0, 0], ["Ni", "2c", 0, 0, 0.5], ["Ni", "4e", 0.25, 0.25, 0], ["Cu", "2d", 0, 0.5, 0.5], ["Cu", "8j", 0.1175, 0.3808, 0.2358], ["Cu", "8j", 0.1671, 0.1784, 0.3536]], "relaxed_in": "r²SCAN", "starting_structure": "a calculated one from the Alexandria database"}, "ground_state": {"method": "r²SCAN", "program": "our DFT code", "energy_above_hull_meV_per_atom": 53, "magnetic_order": "none"}, "run_times": {"this_property": ["Our DFT code, r²SCAN single point with Bader charges (13 atoms, 640 k-points): 37 s on 16 vCPUs (Intel Xeon)."]}}